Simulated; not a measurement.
{"formula": "Mn2CoPtN", "space_group": "P4/mmm", "property": "optical response and colour of a metal", "method": {"name": "r²SCAN", "program": "dft", "known_error": "In our tests on 21 metals, its reflectance near 633 nm missed the measured one by 4 percentage points in the median, but by 19 to 28 in copper, TiN and AuAl₂, and in an earlier test by 38 in VN."}, "notes": ["The spectrum is that of independent particles, without local fields or spin–orbit coupling. The free electrons' damping isn't calculated, but taken as 0.1 eV. The transitions between bands are smeared by 0.1 eV, and their lifetimes, which would smooth peaks and dips, are left out.", "A reflectance is a flat surface's at normal incidence, and the colour is that of its mirror reflection in daylight. They and ε are means over polarisations. The film is free-standing and has that mean ε, and the sunlight is AM1.5G. The sphere is far smaller than the wavelength, and a value for a range is a mean over photon energy.", "These are the figures of the magnetic order that is given, and can change much with that order. The plasma energy and colour can be far off if the moments are false. Its magnetic order, with its orbitals, has less symmetry than the structure, and so adds to any difference between polarisations. Domains, or warmth, would average that part out.", "The lowest plasmon is taken as the first energy at which ε₁ rises through zero with an ε₂ under 2, or under 5 if that zero is sharp. The strongest peak of energy loss can lie far higher. Over 8 eV ε₁ often grazes zero, so the plasmon can be many eV wide, and another zero could have counted. Its energy hasn't been tested against measurement.", "The remaining notes are on the crystal's structure and ground state.", "r²SCAN can give a metal moments that are too large, or that the real one lacks, and can choose the wrong order.", "r²SCAN's large moments on Mn made several metals' volumes over 5% too large in our tests.", "r²SCAN puts the magnetic metals Cr, Fe and Co too low in energy beside many of their compounds, so this crystal's energy above the hull may be too high."], "caution": "The crystal's structure or ground state is in some doubt; see the notes after the results.", "values": {"unscreened_plasma_energy_of_free_electrons_eV": 2.33, "polarisation_of_plasmon_and_onset": "along c", "lowest_plasmon_eV": 9.74, "interband_onset_eV": null, "reflectance_percent": {"450 nm": 52, "550 nm": 52, "633 nm": 53, "650 nm": 54}, "permittivity_at_633_nm": {"ε1": 2.8, "ε2": 23}, "interband_ε2": {"0.5 eV": 47, "0.75 eV": 32, "1 eV": 36, "1.25 eV": 34, "1.5 eV": 28, "2 eV": 23, "3 eV": 16, "5 eV": 8.4}, "colour_CIELAB": {"L*": 77, "a*": 0, "b*": 1, "C*": 1}, "sunlight_absorbed_by_an_opaque_piece_percent": 45, "daylight_through_a_10_nm_film_percent": 21, "width_of_hyperbolic_range_eV": null, "absorption_of_a_small_sphere_in_water_um2_per_um3": {"400 to 700 nm": 13, "700 to 1350 nm": 4.2}, "mean_interband_ε2_from_800_to_2500_nm": 34}, "structure": {"cell": {"a": 4.027, "c": 3.701}, "sites": [["Mn", "2e", 0, 0.5, 0.5], ["Co", "1a", 0, 0, 0], ["Pt", "1c", 0.5, 0.5, 0], ["N", "1b", 0, 0, 0.5]], "relaxed_in": "r²SCAN", "starting_structure": "a calculated one from the Alexandria database"}, "ground_state": {"method": "r²SCAN", "program": "dft", "energy_above_hull_meV_per_atom": 65, "magnetic_order": "antiferromagnetic"}, "notes_on_the_results": {"notes": ["The free electrons' plasma energy is 2.33 eV (2.2 across c and 2.5 along c). The plasmon is given for light polarised along c, where the crystal conducts best. That polarisation's ε₁ first rises through zero at 0.24 eV, but with an ε₂ of 74 that is too damped to count as a plasmon. The lowest zero that is sharp, or has little loss, is the plasmon at 9.74 eV.", "For light polarised along c, the ε₂ of the transitions between bands is already over 1 at 0.3 eV, the lowest energy that is looked at, so no onset is given. A clear window, in which it stays under 1 just above the plasmon, is looked for only where the plasmon lies under 5 eV.", "At 633 nm, by axis, ε is 4.2 + 19i across c and −0.02 + 33i along c. Depending on the polarisation, the reflectance runs from 48 to 61%, a contrast of 14 points by the unrounded values.", "The absorption of a small sphere of it in water has no strong, clear peak between 0.5 and 5 eV, but rises to 60 μm² per μm³ by 5 eV. The sphere's plasmon needs ε₁ near −3.5 and a small ε₂.", "From 1.96 eV to 3.36 eV, ε₁ is negative for one polarisation and positive for another, and that is the widest of several such stretches. But to count as hyperbolic it has to be larger in size than ε₂ in both, and no such range is 0.05 eV wide. Within that stretch it comes nearest at 2.72 eV, where ε is 3.0 + 18i across c and −3.7 + 18i along c.", "The order of its spins splits polarisations that the structure makes alike, so its contrast between polarisations and any hyperbolic range may owe something to that order, and aren't given as values.", "The remaining notes are on the crystal's structure and ground state.", "In its magnetic order, a distortion strains the crystal by up to 0.2% and shifts atoms by up to 0.10 Å, which is averaged out in the structure that is given."]}, "run_times": {"this_property": ["r²SCAN single point with independent-particle optics (10 atoms, 720 k-points, 360-point k-mesh for the optics, 151 bands, k·p interpolation between the k-points, spin-polarised): 83 s on 16 vCPUs (AMD EPYC)."]}}